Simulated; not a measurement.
{"formula": "Ba6BiSe2I3", "space_group": "C2/m", "property": "relaxed structure and formation energy", "method": {"name": "r²SCAN+rVV10", "program": "dft"}, "notes": ["A learned potential took the relaxation's first steps, and DFT finished it. No distortion of lower symmetry was looked for, except any that an order of spins or orbitals brings, so the crystal may be unstable against one.", "The values with spin–orbit coupling rest on a further run, with no atom moved. All the others leave it out.", "The hull is built from a list of measured and predicted phases of these elements, in the same method. Most of those were relaxed by a learned potential and then loosely by DFT, which in a few left the potential's cell as it was.", "Without spin–orbit coupling, which lowers free atoms of Tl, Pb, Bi and Po, the cohesive energy is too high.", "The states at the Fermi level are averaged over about 0.1 eV.", "A label such as Ba1 counts that element's sites, in the structure's order.", "Our list of phases has no other structure of this formula, so none was compared."], "structure": {"cell": {"a": 8.368, "b": 14.496, "c": 8.536, "beta": 109.08}, "sites": [["Ba", "4i", 0.2715, 0, 0.7802], ["Ba", "8j", 0.2464, 0.1721, 0.2225], ["Bi", "2a", 0, 0, 0], ["Se", "4g", 0, 0.3328, 0], ["I", "2d", 0, 0.5, 0.5], ["I", "4h", 0, 0.162, 0.5]], "relaxed_in": "r²SCAN+rVV10", "before_relaxation": {"source": "a calculated one from the Alexandria database", "space_group": "C2/m", "cell": {"a": 8.474, "b": 14.663, "c": 8.692, "beta": 108.97}, "sites": [["Ba", "4i", 0.2718, 0, 0.7821], ["Ba", "8j", 0.2453, 0.1721, 0.2192], ["Bi", "2a", 0, 0, 0], ["Se", "4g", 0, 0.3331, 0], ["I", "2d", 0, 0.5, 0.5], ["I", "4h", 0, 0.1629, 0.5]]}}, "values": {"formation_energy_eV_per_atom": -1.875, "energy_above_hull_meV_per_atom": 1, "cohesive_energy_eV_per_atom": 4.01, "band_gap_eV": 0.0, "states_at_fermi_level_per_eV_per_atom": 0.37, "unenhanced_sommerfeld_coefficient_mJ_per_K2_per_mol_of_atoms": 0.87, "density_g_per_cm3": 5.33, "volume_Å3_per_atom": 40.77, "magnetic_order": "none", "formation_energy_with_spin_orbit_eV_per_atom": -1.865, "band_gap_with_spin_orbit_eV": 0.0, "states_at_fermi_level_with_spin_orbit_per_eV_per_atom": 0.37, "dimensions_of_bonding": 3, "is_polar": false, "nearest_neighbours_Å": {"Ba–Se": 3.27, "Ba–Bi": 3.39, "Ba–I": 3.52}, "neighbours": {"Ba1": "2 Se at 3.27 Å, 1 Bi at 3.39 Å and 3 I (1 at 3.52 and 2 at 3.58 Å)", "Ba2": "2 Se at 3.27 and 3.28 Å, 1 Bi at 3.39 Å and 3 I (1 at 3.55, 1 at 3.61 and 1 at 3.62 Å)", "Bi": "6 Ba at 3.39 Å [octahedron, angles 85 to 95°]", "Se": "6 Ba (4 at 3.27 and 2 at 3.28 Å)", "I1": "6 Ba (2 at 3.52 and 4 at 3.61 Å)", "I2": "6 Ba (2 at 3.55, 2 at 3.58 and 2 at 3.62 Å)"}, "lowest_mixture_of_other_formulas": [{"formula": "Ba3BiI2", "space_group": "Immm", "share_of_atoms": 0.5, "formation_energy_eV_per_atom": -1.604, "structure_is_from": "OQMD"}, {"formula": "Ba2SeI", "space_group": "R-3m", "share_of_atoms": 0.25, "formation_energy_eV_per_atom": -2.019, "structure_is_from": "Alexandria"}, {"formula": "Ba6Se5I", "space_group": "C2/m", "share_of_atoms": 0.25, "formation_energy_eV_per_atom": -2.275, "structure_is_from": "Alexandria"}], "energy_above_that_mixture_meV_per_atom": 1}, "notes_on_the_results": {"notes": ["Through its 2 Se and 3 I, each Ba shares edges with 8 Ba, and corners with 9 Ba (Ba–Se/I–Ba 87 to 180°). That count leaves out Bi.", "The formation energy is relative to bcc Ba, rhombohedral Bi, trigonal Se and solid I₂.", "The relaxed crystal is itself among the listed phases, one from Alexandria.", "No moments survive from a start with parallel spins."], "on_the_method": {"known_error": "On compounds with a large volume per atom in our tests, it missed measured formation enthalpies by 0.06 eV per atom and volumes by 1.7% on average. Its competing phases and elements may have used any of our builds. Put on one zero, their energies agreed within 0.13 meV per atom in nine of ten, but about one magnetic run in fifty ended in another state."}}, "run_times": {"relaxation_and_ground_state": ["The learned potential PET-MAD, first guess at the structure, which DFT may not use (12 atoms): 11 s on 4 vCPUs (AMD EPYC).", "r²SCAN+rVV10 single point (12 atoms, 3×3×3 k-mesh, spin-polarised): 42 s on 4 vCPUs (Intel Xeon).", "r²SCAN+rVV10 single point, 2 runs (12 atoms, 80 k-points, light settings): 16 s and 18 s (spin-polarised) on 16 vCPUs (Intel Xeon).", "r²SCAN+rVV10 relaxation, 2 runs (12 atoms): 28 s (192 k-points, 2 steps) and 38 s (100 k-points, 6 steps) on 16 vCPUs (Intel Xeon).", "r²SCAN+rVV10 single point with band energies (12 atoms, 96 k-points, bands at 150 k-points): 18 s on 16 vCPUs (AMD EPYC).", "r²SCAN+rVV10 single point with density of states (12 atoms, 36 k-points, 288-point k-mesh for the density of states): 22 s on 16 vCPUs (Intel Xeon).", "r²SCAN+rVV10+SOC single point with density of states (12 atoms, 36 k-points, 288-point k-mesh for the density of states): 34 s on 16 vCPUs (AMD EPYC).", "Together these used 50 vCPU-minutes."]}}